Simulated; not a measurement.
{"formula": "Tl2Cu2NpS4", "space_group": "C2/m", "property": "lattice thermal conductivity", "of": {"temperature_K": 300}, "method": {"name": "the phonons' Boltzmann equation with three-phonon, four-phonon and isotope scattering but none by spins, and wave-like tunnelling between branches, on forces from r²SCAN", "program": "The DFT code, phono3py 4.13 and FourPhonon 1.3, with our own scripts for the force constants"}, "notes": ["The crystal is taken as perfectly ordered, and any mixing of its elements on one kind of site, as in a solid solution, would usually lower the conductivity, and greatly if their masses differ widely.", "The conductivity is a mean over directions, for the perfect lattice as it is at 0 K, whether or not that survives to this temperature.", "The force constants were fitted to the forces in 158 randomly displaced supercells, with Born charges found by perturbation theory with PBEsol+U, on the crystal as relaxed in that, with a U of 4 eV on Np.", "The forces are those of the ferromagnetic state that was calculated, at 0 K. Heat that the spins carry is left out, and so is their scattering of phonons. That scattering would lower the lattice's part, above all where the spins are disordered. In our test at 300 K, MnF₂, MnO and MnTe, and NiO and Fe₂O₃ with a U, came out at 0.7 to 1.4 times their measured conductivities, but Cr₂O₃ at 3.4 times.", "The strongest bonds set the cubic forces' share, which says little of a loosely held atom.", "The carriers' medians are weighted by the heat that each mode carries, and that of the free path needn't be the product of the other two. These medians follow whichever modes still carry the heat, so more scattering can raise them.", "The carriers' speed along a direction is only its part that way, and the figures that name no direction are of the mean.", "Branches are counted from the lowest at each wavevector.", "The phonons' mesh has 1,050 wavevectors, and a listed mode's share of the heat is that of all its equivalent wavevectors together. The modes nearest Γ also stand for the longer waves that the mesh misses, so their shares, and those of the lowest frequencies, depend on the mesh. The four-phonon rates are sampled at random, so the lifetime and share of a mode that is scattered mostly that way can be far off.", "Tunnelling between branches is in the conductivity, and is left out of the shares of the heat and of the medians.", "The heat capacity and the diffusivity too are the vibrations' alone.", "Np is taken as one isotope, and the defects that radioactive decay leaves in a real crystal, which lower its conductivity, are left out.", "Wavevectors q are in the reciprocal axes of the conventional cell.", "The vibrations are calculated without spin–orbit coupling, which can shift them with such heavy atoms.", "We haven't tested the vibrations of any compound of Np, Pu, Am or Cm against measurement.", "The remaining notes are on the crystal's structure and ground state.", "A partly filled 5f shell has several states in r²SCAN, and a calculation can end in one that is up to 0.1 eV per atom above the lowest, with another gap and another ranking of the magnetic orders.", "The ground state's moments on neptunium are the spins alone, without the orbital moments that spin–orbit coupling brings. The real moments on neptunium, and their order, may be quite different, or they may vanish.", "r²SCAN puts the filled 5f levels of neptunium too high and the empty ones too low, so the real gap may be much wider than r²SCAN's.", "r²SCAN can choose the wrong magnetic order, or give one to a crystal that really has none."], "caution": "Some of these results are doubtful; see the notes after them.", "structure": {"cell": {"a": 14.276, "b": 3.944, "c": 7.688, "beta": 109.43}, "sites": [["Tl", "4i", 0.1401, 0, 0.5725], ["Cu", "4i", 0.3176, 0, 0.0128], ["Np", "2a", 0, 0, 0], ["S", "4i", 0.1988, 0, 0.1675], ["S", "4i", 0.476, 0, 0.2264]], "relaxed_in": "r²SCAN", "starting_structure": "a calculated one from the Alexandria database"}, "values": {"conductivity_W_per_m_K": 0.68, "conductivity_by_axis_W_per_m_K": {"a": 0.78, "b": 0.91, "c": 0.37}, "principal_conductivities_W_per_m_K": [0.34, 0.79, 0.91], "isotopically_pure_conductivity_W_per_m_K": 0.68, "conductivity_in_100_nm_grains_W_per_m_K": 0.59, "conductivity_by_axis_within_one_100_nm_grain_W_per_m_K": {"a": 0.68, "b": 0.82, "c": 0.31}, "frequency_below_which_heat_is_carried_in_100_nm_grains_cm-1": {"50%": 40, "90%": 229}, "percent_of_heat_by_the_lowest_three_branches_in_100_nm_grains": 43, "lattice_thermal_diffusivity_mm2_per_s": 0.39, "isochoric_heat_capacity_MJ_per_m3_K": 1.73, "heat_carriers": {"median_free_path_nm": 4.3, "median_speed_km_per_s": 1.3, "median_lifetime_ps": 4.6, "percent_of_heat_capacity_that_carries_half_the_heat": 2.2}, "heat_carriers_along_the_best_direction": {"median_speed_km_per_s": 1.1, "median_lifetime_ps": 3.4, "percent_of_heat_capacity_that_carries_half_the_heat": 2.1}, "heat_carriers_along_the_worst_direction": {"median_speed_km_per_s": 1.0, "median_lifetime_ps": 13, "percent_of_heat_capacity_that_carries_half_the_heat": 0.18}, "frequency_below_which_heat_is_carried_cm-1": {"50%": 31, "90%": 218}, "percent_of_heat_by_frequency_cm-1": {"0 to 25": 44, "25 to 50": 21, "50 to 75": 12, "75 to 100": 9, "100 to 125": 3, "125 to 150": 0, "150 to 175": 0, "175 to 200": 0, "200 to 225": 2, "225 to 250": 5, "over 250": 5}, "percent_of_heat_by_branch": {"1": 17, "2": 19, "3": 15, "4": 4, "5": 4, "6": 3, "7 to 27": 38}, "modes_that_carry_the_most_heat": [{"branch": 3, "at": "q = (1/5, 0, 0)", "equivalent_wavevectors": 2, "frequency_cm-1": 17, "speed_km_per_s": 3.2, "lifetime_ps": 44, "percent_of_heat": 4.7}, {"branch": 3, "at": "q = (0, 1/15, 0)", "equivalent_wavevectors": 2, "frequency_cm-1": 19, "speed_km_per_s": 3.0, "lifetime_ps": 26, "percent_of_heat": 3.2}, {"branch": 2, "at": "q = (1/5, 1/15, 0)", "equivalent_wavevectors": 4, "frequency_cm-1": 15, "speed_km_per_s": 1.7, "lifetime_ps": 34, "percent_of_heat": 2.2}, {"branch": 2, "at": "q = (1/5, 0, −1/7)", "equivalent_wavevectors": 2, "frequency_cm-1": 11, "speed_km_per_s": 1.5, "lifetime_ps": 52, "percent_of_heat": 1.7}, {"branch": 2, "at": "q = (1/5, 1/15, −1/7)", "equivalent_wavevectors": 4, "frequency_cm-1": 16, "speed_km_per_s": 1.6, "lifetime_ps": 27, "percent_of_heat": 1.6}, {"branch": 2, "at": "q = (0, 1/15, 1/7)", "equivalent_wavevectors": 4, "frequency_cm-1": 14, "speed_km_per_s": 1.5, "lifetime_ps": 30, "percent_of_heat": 1.6}, {"branch": 3, "at": "q = (0, 0, 1/7)", "equivalent_wavevectors": 2, "frequency_cm-1": 17, "speed_km_per_s": 2.4, "lifetime_ps": 18, "percent_of_heat": 1.5}, {"branch": 3, "at": "q = (1/5, 0, −1/7)", "equivalent_wavevectors": 2, "frequency_cm-1": 19, "speed_km_per_s": 2.7, "lifetime_ps": 13, "percent_of_heat": 1.4}], "heat_capacity_weighted_anharmonic_linewidth_percent_of_frequency": 5.5, "cubic_forces_at_classical_thermal_displacements_percent_of_harmonic": 23, "four_phonon_percent_of_heat_carrying_phonons_scattering": 26, "tunnelling_percent_of_conductivity": 19}, "ground_state": {"method": "r²SCAN", "program": "dft", "energy_above_hull_meV_per_atom": 0, "magnetic_order": "ferromagnetic", "kind_of_order_is_decided_in_this_method": false}, "notes_on_the_results": {"notes": ["The direction of the lowest principal value lies 3° from the normal to a and b.", "The conductivity would be 34% higher without four-phonon scattering, and 2% lower in the relaxation-time approximation.", "Our own correction for the longest sound waves, which phono3py's mesh samples poorly, gives 9% of the conductivity.", "The grains' walls are taken to scatter every phonon. The conductivity in grains includes 0.13 W/(m K) of tunnelling, which was calculated again with the walls' scattering added to the modes' widths. The values by axis within one grain include tunnelling.", "Tunnelling isn't calculated again for the mean values without four-phonon scattering and with one isotope of each element, but is held at 0.13 W/(m K).", "By the fitted force constants, the lowest optical mode at Γ is 27 cm⁻¹, moving the atoms mostly along b, with 100% of its kinetic energy on Tl; and the lowest mode of the waves that double the cell, at q = (0, 0, 1/2), is 14 cm⁻¹, moving the atoms mostly along b, with 55% of its kinetic energy on Tl, 21% on Np, 13% on Cu and 11% on S. Under 40 cm⁻¹ the fit can be off by tens of cm⁻¹, and can hide a weak instability. A mode can be low because its atoms are heavy, so these shares needn't show which atom is held most loosely.", "At 300 K its phonons are strongly damped. Heat then also shifts their frequencies, which is left out, and can change the value by a third or more.", "A separate calculation of its harmonic spectrum, by frozen waves, found no imaginary mode at its own wavevectors.", "The remaining notes are on the crystal's structure and ground state.", "The magnetic order is undecided, since the lowest states are too close to rank with confidence.", "The gap depends on the order: in r²SCAN and on the same k-points, another state, with opposed spins and no net moment, has a gap that is 0.05 eV wider."], "on_the_method": {"known_error": "In our test of r²SCAN near 300 K on 7 crystals with such strongly damped phonons, it was typically a factor of 1.4 from the measured value, and mostly too low. None of those was a metal or a magnet, or held hydrogen."}}, "run_times": {"this_property": ["Drawing of randomly displaced supercells: 1 s on 4 vCPUs (Intel Xeon).", "r²SCAN single point, 154 runs (spin-polarised): from 61 s (27 atoms, 10 k-points) to 23 min (45 atoms, 10 k-points) on 16 vCPUs, summing to 9.9 h.", "r²SCAN single point, 8 runs (27 atoms, 2×2×2 k-mesh, spin-polarised): 3.9 to 6.6 min each on 4 vCPUs (Intel Xeon), summing to 40 min.", "r²SCAN single point, with its SCF unconverged (45 atoms, 10 k-points, spin-polarised): 6.4 min on 16 vCPUs (AMD EPYC).", "PBEsol+U single point, 5 runs (9 atoms, spin-polarised): from 10 s (36 k-points, light settings) to 75 s (60 k-points) on 4 vCPUs (Intel Xeon), summing to 3.2 min.", "PBEsol+U search for the lowest filling of the orbitals, 2 runs (9 atoms, 16 k-points, spin-polarised, light settings): 5 to 60 s each on 4 vCPUs (Intel Xeon).", "PBEsol+U relaxation, 2 runs (9 atoms, spin-polarised): 30 s (200 k-points, 2 steps) and 87 s (96 k-points, 10 steps) on 16 vCPUs (AMD EPYC).", "PBEsol+U single point with band energies (9 atoms, 200 k-points, bands at 184 k-points, spin-polarised): 43 s on 16 vCPUs (Intel Xeon).", "PBEsol+U single point with band energies (9 atoms, 200 k-points, bands at 29 k-points, spin-polarised): 77 s on 4 vCPUs (Intel Xeon).", "PBEsol+U DFPT permittivity and Born charges with their ground state (9 atoms, 200 k-points, 480-point k-mesh for the field's response in a reduced basis, 672-point k-mesh for the sum of the electric susceptibility, spin-polarised): 8.2 min on 16 vCPUs (Intel Xeon).", "phono3py and FourPhonon, phonon Boltzmann transport with three-phonon scattering and randomly sampled four-phonon processes, after a fit of force constants to given forces (9 atoms, 1,050 three-phonon q-points): 4.7 min on 16 vCPUs (AMD EPYC).", "Together these used 167 vCPU-hours."]}}